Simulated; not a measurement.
{"formula": "Y2FeAl8", "space_group": "P4/mmm", "property": "Bader charges", "method": {"name": "r²SCAN, with Bader's analysis of the density", "program": "our DFT code", "known_error": "In our tests on over 100 crystals, our DFT code's and VASP's mean charges of an element differed by 0.01 e in the median, and by about 0.3 e at most, in perchlorates, where our DFT code's match a calculation with all the electrons."}, "notes": ["Sites are numbered by element in the order of the structure's list, and are given only where an element's atoms differ by 0.05 e or more.", "A Bader charge is not an oxidation state: in a salt it's usually smaller, and in an alloy it also counts how the atoms share the space.", "Our own script averages the atoms' charges, and gives any maximum of the density on a bond between two like atoms of a non-metal or metalloid to those atoms.", "Electrons between the atoms, as in an electride, count as an atom's unless the density has a maximum there.", "The remaining notes are on the crystal's structure and ground state.", "r²SCAN puts the magnetic metals Cr, Fe and Co too low in energy beside many of their compounds, so one that has been made can seem unstable, most of all where that element is among its competing phases.", "r²SCAN can give a metal moments that are too large, or that the real one lacks, and can choose the wrong order."], "structure": {"cell": {"a": 4.221, "c": 11.155}, "sites": [["Y", "2g", 0, 0, 0.3077], ["Fe", "1a", 0, 0, 0], ["Al", "2e", 0, 0.5, 0.5], ["Al", "2h", 0.5, 0.5, 0.308], ["Al", "4i", 0, 0.5, 0.1165]], "relaxed_in": "r²SCAN", "starting_structure": "a calculated one from the Alexandria database"}, "values": {"mean_charges_e": {"Y": 1.29, "Fe": -3.4, "Al": 0.1}, "charges_of_unlike_sites_e": {"Al1": -0.41, "Al2": -0.54, "Al3": 0.68}, "mean_basin_volumes_Å3": {"Y": 15.4, "Fe": 29.1, "Al": 17.3}}, "ground_state": {"method": "r²SCAN", "program": "our DFT code", "energy_above_hull_meV_per_atom": 36, "magnetic_order": "antiferromagnetic"}, "run_times": {"this_property": ["Our DFT code, r²SCAN single point with Bader charges (22 atoms, 243 k-points, spin-polarised): 44 s on 16 vCPUs (AMD EPYC)."]}}